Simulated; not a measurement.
{"formula": "Ba2HfTe2S2", "space_group": "I4/mmm", "property": "large polarons", "method": {"name": "r²SCAN+rVV10, by Fröhlich's model and Feynman's solution of it, from the band masses, the Born charges and the vibrations at Γ, with the response to a field in r²SCAN", "program": "dft", "known_error": "In our tests on six simple semiconductors and halides, the electrons' coupling lay within 20% of the value that follows from measurements in five (listed by Devreese, arXiv:cond-mat/0004497) and was half of it in CuCl (whose measured phonon we took from memory), and holes, edges of d or f bands and compounds of Pb, Bi or Po weren't tested."}, "notes": ["Spin–orbit coupling is left out. Where an edge is made of the levels of Hf or Te, other than s levels, it can change that carrier's mass severalfold, and the other values change with the mass.", "Masses are in electron masses, at the polar phonons' energy from each band edge, and α is the Fröhlich coupling. The model leaves out short-range forces, which can trap a carrier whatever its α.", "The remaining notes are on the crystal's structure and ground state.", "The ground state's two gaps alone don't show whether spin–orbit coupling has inverted the bands.", "With spin–orbit coupling a gap in r²SCAN+rVV10 is usually too narrow, unless the bands are inverted, so it needn't be nearer the real one than the gap without."], "caution": "Some of these results are doubtful; see the notes after them.", "values": {"electron_frohlich_coupling": 1.3, "electron_polaron_binding_meV": 33, "electron_polaron_mass_m_e": 0.45, "hole_frohlich_coupling": 1.31, "hole_polaron_binding_meV": 35, "hole_polaron_mass_m_e": 0.46, "mean_longitudinal_polar_phonon_meV": 26}, "structure": {"cell": {"a": 4.995, "c": 17.385}, "sites": [["Ba", "4e", 0, 0, 0.3689], ["Hf", "2a", 0, 0, 0], ["Te", "4e", 0, 0, 0.1674], ["S", "4c", 0, 0.5, 0]], "relaxed_in": "r²SCAN+rVV10", "starting_structure": "a guess, made by putting other elements into another crystal's structure, and relaxing or resizing it with learned potentials"}, "ground_state": {"method": "r²SCAN+rVV10", "program": "dft", "energy_above_hull_meV_per_atom": 0, "magnetic_order": "none"}, "notes_on_the_results": {"notes": ["ε∞ is 7.78 and ε₀ is 25.4, and 1/ε∞ − 1/ε₀, as a mean over directions, is 0.0884. The longitudinal polar modes that screen most lie between 20 and 46 meV.", "Electrons, at Γ: the conductivity mass is 0.31, and α uses ⟨√m⟩² = 0.41. Summed over the polar modes, α is 1.30, and with a mean phonon of 25 meV the length √(ħ/2mω) is 19.1 Å. The polaron is bound by 33.4 meV, and its mass is 0.45. With the band's anisotropy, the coupling is taken to add to the polaron's mass as α = 1.96 would in a round band. By direction and band, the masses run from about 0.19 to 6.9 or more, so one mass stands for them only roughly.", "Holes, at Γ: the conductivity mass is 0.35, and α uses ⟨√m⟩² = 0.39. Summed over the polar modes, α is 1.31, and with a mean phonon of 26 meV the length √(ħ/2mω) is 19.4 Å. The polaron is bound by 34.9 meV, and its mass is 0.46. With the band's anisotropy, the coupling is taken to add to the polaron's mass as α = 1.47 would in a round band. By direction and band, the masses run from about 0.18 to 0.62 or more, so one mass stands for them only roughly.", "With so narrow a calculated gap, ε∞ and a light band's mass can be far off, and the polarons' values with them.", "Spin–orbit coupling may invert the bands, and these values, which leave it out, could then be far off.", "The remaining notes are on the crystal's structure and ground state.", "In r²SCAN+rVV10, a gap as narrow as this crystal's is often half the real one, or less."]}, "run_times": {"this_property": ["r²SCAN+rVV10 finite-difference Γ-point phonons with their ground state (7 atoms, 243 k-points): 52 s on 16 vCPUs (AMD EPYC).", "r²SCAN DFPT permittivity and Born charges with their ground state (7 atoms, 243 k-points, further k-points of its own for the field's response): 41 s on 16 vCPUs (AMD EPYC).", "r²SCAN+rVV10 single point with band energies (7 atoms, 100 k-points, bands at 49 k-points): 12 s on 4 vCPUs (AMD EPYC).", "Together these used 26 vCPU-minutes."]}}